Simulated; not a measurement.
{"material": "amorphous Si₆₁Sr₃₉ oxide", "family": "silicate glasses and oxynitrides", "design": {"base": "Si", "second": "Sr", "second_percent": 39, "third": null, "third_percent": 0, "fourth": null, "fourth_percent": 0, "nitrogen": 0}, "nominal_atomic_percent": {"O": 61.69, "Si": 23.37, "Sr": 14.94}, "method": "One cell of this glass, which learned potentials quenched from the melt and DFT then relaxed. One cell's values scatter about the glass's. Springs kept the hot anions from pairing. So fast a quench leaves more disorder than a real glass has, and the composition may really crystallise or unmix. VASP then calculated the cells in r²SCAN+rVV10 at one k-point, without spin. A learned potential proposes how the ions follow a strain or a field, and directions in which it slides are pinned. That can leave one cell's modulus a fifth too high. The moduli are Voigt's averages, an upper bound. Neighbours are counted within 1.32 times the cation's usual distance to its three nearest anions, and their means are over the cations. The mean bond length averages each kind of bond's median. The formation energy is from the elements' crystals and molecules, with no correction. The electrons' responses are plain r²SCAN's. The spectrum is of independent electrons on a finer mesh, with the empty bands raised by HSE06's shift. Tauc's line is fitted where α is 30,000 to 200,000 per cm, and no gap is given where it ends well below the cells' lowest transitions. The index is at 633 nm, from ε∞ in a finite field, with that spectrum's dispersion.", "check_against_measurements": {"summary": "Against measurements on dense films and bulk glasses of oxides and oxynitrides, this method's mean error, and its root-mean-square error in a change, were: density 1% low and 5% (45 cases); Young's modulus 18% low and 21% (29 cases); index 1% high and 3% (34 cases); dielectric constant κ 3% low and 37% (76 cases); Tauc gap 13% low and 23% (31 cases, and 1 with no value). Over amorphous materials of all sorts, they were 1% high and 2% for 50 bond lengths, and 1% high and 13% for 53 coordination numbers. No formation energy or thermal conductivity was compared.", "properties": {"density": {"bar": "met", "least_change_taken_as_resolved": "12%"}, "Young's modulus": {"bar": "missed, with an error in a change of 21% (23% among films), against a bar of 11% and 64% for predicting no change", "least_change_taken_as_resolved": "26%"}, "refractive index": {"bar": "missed, with an error in a change of 4.1% among films, against a bar of 3.5% and 19% for predicting no change", "least_change_taken_as_resolved": "7%"}, "dielectric constant κ": {"bar": "missed, with an error in a change of 37% (45% among films), against a bar of 15% and 90% for predicting no change", "least_change_taken_as_resolved": "57%"}, "Tauc gap": {"bar": "missed, with an error in a change of 23%, against a bar of 9% and 39% for predicting no change", "least_change_taken_as_resolved": "26%"}, "mean bond length": {"bar": "missed, with an error in a change of 2.7% among films, against a bar of 2% and 22% for predicting no change", "least_change_taken_as_resolved": "4%"}, "mean coordination number": {"bar": "missed, with an error in a change of 13% (15% among films), against a bar of 10% and 69% for predicting no change", "least_change_taken_as_resolved": "17%"}}}, "atoms_in_the_cell": {"O": 63, "Si": 24, "Sr": 15}, "density_g_per_cm3": 3.355, "youngs_modulus_gpa": 72.205, "mean_coordination": 5.231, "mean_bond_length_angstrom": 2.145, "formation_energy_ev_per_atom": -3.158, "bulk_modulus_gpa": 51.07, "shear_modulus_gpa": 28.554, "failures": [], "structure_from_the_learned_potential": {"cubic_cell_side_angstrom": 11.443, "positions_angstrom": {"O": [[8.791, 1.157, 4.689], [2.256, 8.378, 1.997], [4.397, 9.174, 8.282], [9.229, 5.105, 2.491], [10.518, 4.119, 6.637], [10.062, 11.217, 0.185], [9.33, 6.795, 10.793], [8.886, 9.228, 9.504], [6.525, 5.135, 7.134], [7.19, 7.214, 9.333], [5.066, 7.715, 0.325], [5.761, 0.311, 1.895], [1.719, 1.046, 6.66], [5.072, 0.353, 8.223], [6.406, 10.158, 9.712], [6.526, 9.457, 4.494], [1.215, 0.779, 9.362], [5.959, 9.358, 2.089], [10.491, 0.418, 2.725], [11.104, 10.859, 7.316], [2.384, 6.776, 9.742], [5.739, 2.861, 7.956], [3.215, 0.721, 2.451], [11.301, 9.185, 2.803], [1.637, 3.567, 10.974], [7.193, 5.793, 4.649], [5.574, 4.893, 2.751], [5.817, 4.63, 10.701], [11.086, 4.391, 0.884], [1.038, 10.713, 1.115], [7.729, 10.189, 7.29], [5.095, 1.994, 10.367], [3.868, 10.774, 10.371], [2.183, 10.03, 7.162], [0.192, 7.914, 8.506], [10.38, 3.066, 10.32], [6.213, 7.579, 6.328], [7.859, 2.815, 6.609], [0.89, 5.57, 7.836], [0.858, 3.014, 7.987], [9.827, 10.115, 4.6], [8.727, 6.611, 6.622], [7.987, 10.886, 2.865], [0.234, 6.113, 2.653], [4.098, 8.978, 5.655], [0.916, 10.747, 4.891], [4.748, 2.556, 3.508], [4.428, 3.22, 1.041], [2.637, 7.448, 7.235], [0.169, 8.212, 5.239], [0.333, 1.768, 0.865], [5.095, 7.224, 3.998], [11.155, 3.537, 3.456], [8.145, 3.948, 8.925], [2.917, 4.465, 2.871], [7.04, 2.641, 0.554], [7.012, 6.98, 2.205], [7.679, 8.543, 0.296], [8.332, 0.413, 9.268], [5.394, 0.101, 4.158], [0.169, 8.301, 0.356], [1.649, 4.261, 5.657], [3.269, 2.226, 8.531]], "Si": [[5.682, 3.214, 11.379], [4.807, 1.879, 8.777], [1.765, 1.707, 8.2], [6.397, 10.544, 3.165], [7.835, 10.399, 8.857], [7.133, 3.713, 7.72], [4.343, 3.855, 2.553], [6.227, 6.188, 3.403], [1.034, 10.997, 6.529], [4.878, 10.451, 9.201], [3.314, 8.913, 7.085], [6.357, 8.077, 1.147], [0.147, 3.158, 11.351], [0.659, 4.238, 6.901], [4.698, 1.019, 2.942], [11.128, 0.303, 1.213], [1.501, 6.977, 8.422], [7.228, 6.306, 6.254], [0.894, 9.069, 1.54], [5.503, 8.376, 5.116], [8.239, 7.872, 10.29], [10.811, 4.748, 2.478], [9.283, 11.435, 3.754], [11.366, 9.518, 4.393]], "Sr": [[11.437, 10.006, 9.841], [2.73, 1.466, 11.36], [7.7, 0.361, 0.222], [6.827, 0.666, 6.179], [9.874, 5.7, 8.538], [9.048, 3.683, 4.7], [4.961, 6.546, 9.529], [1.855, 6.42, 4.404], [3.815, 9.88, 1.1], [9.75, 8.797, 6.859], [1.681, 2.417, 4.054], [8.486, 4.44, 11.39], [1.734, 6.002, 0.522], [9.863, 2.019, 8.228], [9.667, 7.467, 1.766]]}}, "structure_relaxed_by_dft": {"cubic_cell_side_angstrom": 11.404, "positions_angstrom": {"O": [[8.757, 1.167, 4.673], [2.241, 8.336, 2.003], [4.378, 9.115, 8.267], [9.185, 5.094, 2.458], [10.49, 4.081, 6.594], [10.014, 11.185, 0.183], [9.306, 6.766, 10.738], [8.854, 9.205, 9.457], [6.479, 5.121, 7.13], [7.162, 7.191, 9.263], [5.028, 7.675, 0.314], [5.724, 0.321, 1.893], [1.743, 1.051, 6.652], [5.038, 0.326, 8.2], [6.377, 10.111, 9.703], [6.537, 9.421, 4.46], [1.205, 0.77, 9.351], [5.958, 9.331, 2.061], [10.486, 0.44, 2.723], [11.052, 10.85, 7.276], [2.372, 6.763, 9.701], [5.72, 2.838, 7.947], [3.177, 0.717, 2.464], [11.254, 9.167, 2.785], [1.669, 3.572, 10.915], [7.151, 5.768, 4.641], [5.53, 4.879, 2.738], [5.791, 4.594, 10.683], [11.085, 4.402, 0.876], [1.04, 10.682, 1.101], [7.658, 10.128, 7.252], [5.13, 1.939, 10.364], [3.83, 10.723, 10.357], [2.173, 9.996, 7.16], [0.179, 7.892, 8.45], [10.362, 3.089, 10.264], [6.183, 7.561, 6.315], [7.831, 2.815, 6.59], [0.892, 5.553, 7.782], [0.865, 3.013, 7.977], [9.798, 10.091, 4.585], [8.705, 6.573, 6.595], [7.979, 10.867, 2.829], [0.221, 6.124, 2.654], [4.093, 8.986, 5.628], [0.934, 10.721, 4.868], [4.709, 2.551, 3.535], [4.419, 3.161, 1.06], [2.624, 7.415, 7.176], [0.181, 8.186, 5.226], [0.341, 1.779, 0.845], [5.07, 7.215, 3.975], [11.111, 3.534, 3.439], [8.113, 3.939, 8.915], [2.871, 4.446, 2.833], [7.043, 2.636, 0.612], [6.987, 6.94, 2.179], [7.649, 8.503, 0.273], [8.268, 0.429, 9.207], [5.377, 0.092, 4.158], [0.166, 8.27, 0.336], [1.673, 4.215, 5.629], [3.265, 2.22, 8.562]], "Si": [[5.681, 3.176, 11.373], [4.804, 1.85, 8.776], [1.766, 1.706, 8.197], [6.389, 10.517, 3.141], [7.786, 10.36, 8.817], [7.102, 3.702, 7.709], [4.306, 3.832, 2.554], [6.197, 6.167, 3.387], [1.04, 10.97, 6.509], [4.847, 10.392, 9.189], [3.306, 8.882, 7.053], [6.329, 8.042, 1.125], [0.173, 3.174, 11.294], [0.67, 4.21, 6.864], [4.664, 1.015, 2.957], [11.097, 0.316, 1.199], [1.494, 6.96, 8.374], [7.194, 6.284, 6.248], [0.887, 9.037, 1.525], [5.495, 8.364, 5.095], [8.214, 7.841, 10.229], [10.776, 4.752, 2.463], [9.262, 0.006, 3.733], [11.335, 9.492, 4.376]], "Sr": [[11.395, 9.978, 9.791], [2.725, 1.453, 11.338], [7.654, 0.357, 0.213], [6.802, 0.677, 6.163], [9.857, 5.66, 8.509], [9.004, 3.673, 4.675], [4.939, 6.491, 9.48], [1.844, 6.385, 4.403], [3.798, 9.84, 1.13], [9.698, 8.769, 6.827], [1.653, 2.377, 4.025], [8.472, 4.428, 11.365], [1.784, 5.994, 0.55], [9.828, 2.007, 8.191], [9.621, 7.459, 1.754]]}}, "run_times": ["melt and quench on the learned potential PET-MAD-S 1.6, 6 runs (99 to 102 atoms): 4,950 to 6,303 s each on 4 vCPUs (AMD EPYC).", "r²SCAN+rVV10 relaxation in VASP, 6 runs (99 to 102 atoms): 236 to 818 s each on 16 vCPUs (AMD EPYC, Intel Xeon).", "r²SCAN response to a field in VASP, 4 runs (99 to 102 atoms): 715 to 2,137 s each on 16 vCPUs (AMD EPYC, Intel Xeon).", "r²SCAN response to a field in VASP (again, by damped steps, as the Born charges had missed their sum rule) (99 atoms): 1,037 s on 16 vCPUs (AMD EPYC).", "r²SCAN+rVV10 force constants in VASP, 4 runs (99 to 102 atoms): 512 to 651 s each on 16 vCPUs (AMD EPYC, Intel Xeon).", "r²SCAN+rVV10 elastic constants in VASP, 6 runs (99 to 102 atoms): 709 to 1,229 s each on 16 vCPUs (AMD EPYC, Intel Xeon).", "HSE06 levels in VASP, 4 runs (99 to 102 atoms): 155 to 269 s each on 16 vCPUs (AMD EPYC, Intel Xeon).", "r²SCAN optical spectrum in VASP, 4 runs (99 to 102 atoms): 452 to 898 s each on 16 vCPUs (AMD EPYC, Intel Xeon)."]}